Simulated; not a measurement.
{"formula": "NaNb6O15F", "space_group": "Amm2", "property": "effective masses", "method": {"name": "r²SCAN without spin–orbit coupling or phonons, as the bare bands' conductivity masses, averaged over each edge's carriers at 300 K", "program": "The DFT code and BoltzTraP2 26.3.1", "known_error": "We have no test on bands as narrow as its holes', whose masses depend strongly on the functional, and whose real carriers often hop as small polarons, while in our tests the electrons' masses of 12 semiconductors were 8% off HSE06's."}, "notes": ["A carrier's mass is the harmonic mean over directions.", "The distance to the next band is the least at one k-point, among the states within 0.1 eV of the edge.", "Coordinates of k are in the reciprocal axes of the conventional cell.", "The remaining notes are on the crystal's structure and ground state.", "The gap in r²SCAN is typically 20 to 30% too narrow, by our tests."], "structure": {"cell": {"a": 3.891, "b": 10.347, "c": 14.726}, "sites": [["Na", "2a", 0, 0, 0], ["Nb", "2b", 0.5, 0, 0.1862], ["Nb", "2b", 0.5, 0, 0.4052], ["Nb", "4e", 0.5, 0.1794, 0.8471], ["Nb", "4e", 0.5, 0.1836, 0.593], ["O", "2a", 0, 0, 0.1822], ["O", "2b", 0.5, 0, 0.5417], ["O", "2b", 0.5, 0, 0.8917], ["O", "4d", 0, 0.1759, 0.5888], ["O", "4d", 0, 0.1767, 0.8647], ["O", "4e", 0.5, 0.1187, 0.2954], ["O", "4e", 0.5, 0.1325, 0.0906], ["O", "4e", 0.5, 0.1497, 0.7214], ["O", "4e", 0.5, 0.187, 0.4485], ["F", "2a", 0, 0, 0.4048]], "relaxed_in": "r²SCAN", "starting_structure": "a calculated one from the Materials Project"}, "values": {"electron_mass_mₑ": 1.0, "electron_masses_by_direction_mₑ": {"along a": 0.46, "along c": 2.5, "along b": 3.1}, "electron_density_of_states_mass_mₑ": 1.5, "effective_density_of_conduction_states_at_300_K_per_cm3": 4.4e+19, "conduction_bottom_at": "Γ", "distance_to_the_next_conduction_band_eV": 0.04, "hole_mass_mₑ": 3.6, "hole_masses_by_direction_mₑ": {"along a": 1.8, "along b": 6.5, "along c": 8.1}, "hole_density_of_states_mass_mₑ": 4.4, "effective_density_of_valence_states_at_300_K_per_cm3": 2.3e+20, "valence_top_at": "zone-boundary point k = (0.5, 0, 0)", "distance_to_the_next_valence_band_eV": 0.04}, "ground_state": {"method": "r²SCAN", "program": "dft", "energy_above_hull_meV_per_atom": 54, "magnetic_order": "none"}, "run_times": {"this_property": ["r²SCAN single point with band energies, 6 runs (23 atoms, 40 k-points): from 13 s (bands at 36 k-points) to 46 s (bands at 320 k-points) on 16 vCPUs (AMD EPYC), summing to 3.1 min.", "BoltzTraP2, band interpolation and Boltzmann transport (23 atoms, 8 bands, 501 irreducible k-points): 10 s on 4 vCPUs (AMD EPYC).", "Together these used 51 vCPU-minutes."]}}